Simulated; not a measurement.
{"formula": "CaHfZnSb3", "space_group": "P2_1/m", "property": "Bader charges", "method": {"name": "r²SCAN+rVV10, with Bader's analysis of the density", "program": "our DFT code", "known_error": "In our tests on over 100 crystals, our DFT code's and VASP's mean charges of an element differed by 0.01 e in the median, and by about 0.3 e at most, in perchlorates, where our DFT code's match a calculation with all the electrons."}, "notes": ["Sites are numbered by element in the order of the structure's list, and are given only where an element's atoms differ by 0.05 e or more.", "A Bader charge is not an oxidation state: in a salt it's usually smaller, and in an alloy it also counts how the atoms share the space.", "Our own script averages the atoms' charges, and gives any maximum of the density on a bond between two like atoms of a non-metal or metalloid to those atoms.", "Electrons between the atoms, as in an electride, count as an atom's unless the density has a maximum there.", "The values leave out spin–orbit coupling."], "structure": {"cell": {"a": 7.545, "b": 4.166, "c": 10.445, "beta": 106.87}, "sites": [["Ca", "2e", 0.2551, 0.25, 0.3083], ["Hf", "2e", 0.6806, 0.25, 0.164], ["Zn", "2e", 0.0917, 0.25, 0.6014], ["Sb", "2e", 0.0646, 0.25, 0.85], ["Sb", "2e", 0.5986, 0.25, 0.8735], ["Sb", "2e", 0.7161, 0.25, 0.4506]], "relaxed_in": "r²SCAN+rVV10", "starting_structure": "a calculated one from the Alexandria database"}, "values": {"mean_charges_e": {"Ca": 1.41, "Hf": 1.54, "Zn": 0.16, "Sb": -1.04}, "charges_of_unlike_sites_e": {"Sb1": -0.96, "Sb2": -1.13, "Sb3": -1.04}, "mean_basin_volumes_Å3": {"Ca": 14.9, "Hf": 15.9, "Zn": 16.6, "Sb": 36.5}}, "ground_state": {"method": "r²SCAN+rVV10", "program": "our DFT code", "energy_above_hull_meV_per_atom": 80, "magnetic_order": "none"}, "run_times": {"this_property": ["Our DFT code, r²SCAN+rVV10 single point with Bader charges (12 atoms, 300 k-points): 25 s on 16 vCPUs (Intel Xeon)."]}}